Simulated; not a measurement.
{"formula": "Ca2CrNbO6", "space_group": "P2_1/c", "property": "core-level binding energy in X-ray photoemission", "of": {"line": "Nb 3d5/2"}, "method": {"name": "r²SCAN+U (U = 1 eV on Cr) without the valence electrons' spin–orbit coupling, with a core electron taken out of one atom in a supercell of 80 atoms, and the valence electrons relaxed (ΔSCF)", "program": "dft", "known_error": "We have set no line with a U against a measurement. Without one, r²SCAN's own energies in crystals with a gap were usually too high, by up to 1.3 eV for a 1s line and 3.8 for others."}, "notes": ["The spins were started in the crystal's antiferromagnetic order.", "Counted from the valence band's top, an energy tells as much of that top as of the atom's charge, and a spectrum that is counted from the Fermi level would lie higher.", "The energies are the calculation's own, with no measured line to set their scale. In the supercell, the DFT code's search for a lower state of the electrons was off. Satellites, vibrations and surfaces are left out.", "The remaining notes are on the crystal's structure and ground state.", "In our tests on oxides, the gap in r²SCAN with a U missed measured ones by 0.5 eV on average, and was about as often too wide as too narrow.", "r²SCAN+U can choose the wrong magnetic order, or give one to a crystal that really has none."], "structure": {"cell": {"a": 5.403, "b": 5.518, "c": 9.39, "beta": 124.93}, "sites": [["Ca", "4e", 0.2382, 0.0462, 0.7486], ["Cr", "2a", 0, 0, 0], ["Nb", "2d", 0.5, 0, 0.5], ["O", "4e", 0.1634, 0.2069, 0.4573], ["O", "4e", 0.2494, 0.7084, 0.4551], ["O", "4e", 0.3339, 0.0234, 0.25]], "relaxed_in": "r²SCAN+U (U = 1 eV on Cr)", "starting_structure": "a calculated one from the Open Quantum Materials Database"}, "values": {"binding_energy_from_the_valence_band_top_eV": 205.54, "counted_from": "the valence band's top"}, "ground_state": {"method": "r²SCAN+U", "program": "dft", "energy_above_hull_meV_per_atom": 0, "magnetic_order": "antiferromagnetic"}, "notes_on_the_results": {"notes": ["The same calculation in plain r²SCAN gives 205.79 eV.", "The hole leaves the supercell charged. The DFT code adds 0.38 eV for its periodic images, with the electrons' permittivity of 5.6 to 5.7 that it gives in PBEsol+U."]}, "run_times": {"this_property": ["r²SCAN+U single point (20 atoms, 24 k-points, spin-polarised): 18 s on 4 vCPUs (AMD EPYC).", "PBEsol+U DFPT permittivity and Born charges with their ground state (20 atoms, 90 k-points, further k-points of its own for the field's response, spin-polarised): 1.9 min on 16 vCPUs (AMD EPYC).", "pydefect, image-charge correction: 2 s on 4 vCPUs (AMD EPYC).", "r²SCAN+U ΔSCF core-level binding energy from a ground state and a core-hole run (80 atoms, 6 k-points, spin-polarised): 2.0 min on 16 vCPUs (AMD EPYC).", "r²SCAN single point (20 atoms, 24 k-points, spin-polarised): 17 s on 4 vCPUs (AMD EPYC).", "r²SCAN ΔSCF core-level binding energy from a ground state and a core-hole run (80 atoms, 6 k-points, spin-polarised): 2.1 min on 16 vCPUs (AMD EPYC).", "Together these used 98 vCPU-minutes."]}}